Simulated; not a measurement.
{"formula": "BaAgGaGe2", "space_group": "I-4m2", "property": "electric field gradients and quadrupole couplings", "method": {"name": "r²SCAN", "program": "dft", "known_error": "In our tests on 74 crystals, 83 quadrupole couplings of various elements lay typically 10% from the measured ones, and within 25% four times in five, though small ones can be far off."}, "notes": ["The gradients are for atoms at rest. Vzz is the tensor's principal value of largest size. A coupling is the size of eQVzz/h, for the isotope's tabulated quadrupole moment Q (Stone, IAEA, INDC(NDS)-0833, 2021)."], "caution": "Some of these results are doubtful; see the notes after them.", "structure": {"cell": {"a": 4.643, "c": 10.618}, "sites": [["Ba", "2a", 0, 0, 0], ["Ag", "2c", 0, 0.5, 0.25], ["Ga", "2d", 0, 0.5, 0.75], ["Ge", "4e", 0, 0, 0.3802]], "relaxed_in": "r²SCAN", "starting_structure": "a calculated one from the Alexandria database"}, "values": {"sites": {"Ba": {"Vzz_1e21_V_per_m2": 3.7, "asymmetry": 0.0, "isotope": "137Ba", "quadrupole_coupling_size_MHz": 21.1, "highest_NQR_line_MHz": 10.6}, "Ag": {"Vzz_1e21_V_per_m2": -3.1, "asymmetry": 0.0}, "Ga": {"Vzz_1e21_V_per_m2": -5.52, "asymmetry": 0.0, "Vzz_axis": "along c", "isotope": "69Ga", "quadrupole_coupling_size_MHz": 22.8, "highest_NQR_line_MHz": 11.4}, "Ge": {"Vzz_1e21_V_per_m2": -9.24, "asymmetry": 0.13, "isotope": "73Ge", "quadrupole_coupling_size_MHz": 43.8, "highest_NQR_line_MHz": 7.29}}}, "ground_state": {"method": "r²SCAN", "program": "dft", "energy_above_hull_meV_per_atom": 45, "magnetic_order": "none"}, "notes_on_the_results": {"notes": ["By Löwdin's projections, Ga's p orbital along the axis of Vzz holds 0.70 electrons, and the two across it 0.63 each on average. These counts move charge from anions to cations, so they compare only between sites with like neighbours, and to about 0.03 electron. In our tests an imbalance of under 0.2 electron followed the gradient poorly.", "At Ba, Ag and Ge, a coarser mesh of k-points may change the gradient by up to a quarter, or by 0.04 × 10²¹ V/m² where it is small."]}, "run_times": {"this_property": ["r²SCAN single point with electric field gradients (5 atoms, 3,888 k-points): 18 s on 16 vCPUs (AMD EPYC).", "r²SCAN single point with electric field gradients (5 atoms, 1,600 k-points): 26 s on 4 vCPUs (AMD EPYC).", "r²SCAN single point (5 atoms, 864 k-points): 24 s on 4 vCPUs (AMD EPYC).", "Together these used 8.1 vCPU-minutes."]}}